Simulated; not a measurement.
{"formula": "Mn2InO5", "space_group": "Pbam", "property": "Bader charges", "method": {"name": "r²SCAN+U (U = 1.7 eV on Mn), with Bader's analysis of the density", "program": "our DFT code", "known_error": "In our tests on over 100 crystals, our DFT code's and VASP's mean charges of an element differed by 0.01 e in the median, and by about 0.3 e at most, in perchlorates, where our DFT code's match a calculation with all the electrons."}, "notes": ["Sites are numbered by element in the order of the structure's list, and are given only where an element's atoms differ by 0.05 e or more.", "A Bader charge is not an oxidation state: in a salt it's usually smaller, and in an alloy it also counts how the atoms share the space.", "Our own script averages the atoms' charges, and gives any maximum of the density on a bond between two like atoms of a non-metal or metalloid to those atoms.", "The remaining notes are on the crystal's structure and ground state.", "In our tests on oxides, the gap in r²SCAN with a U missed measured ones by 0.5 eV on average, and was about as often too wide as too narrow.", "r²SCAN+U can choose the wrong magnetic order, or give one to a crystal that really has none."], "structure": {"cell": {"a": 7.627, "b": 8.02, "c": 5.62}, "sites": [["Mn", "4e", 0, 0, 0.2437], ["Mn", "4g", 0.1044, 0.3434, 0], ["In", "4h", 0.1537, 0.6469, 0.5], ["O", "4f", 0, 0.5, 0.2369], ["O", "4g", 0.1294, 0.9014, 0], ["O", "4h", 0.1432, 0.9174, 0.5], ["O", "8i", 0.1398, 0.1919, 0.2501]], "relaxed_in": "r²SCAN+U (U = 1.7 eV on Mn)", "starting_structure": "a calculated one from the Materials Project"}, "values": {"mean_charges_e": {"Mn": 1.93, "In": 2.01, "O": -1.17}, "charges_of_unlike_sites_e": {"Mn1": 2.01, "Mn2": 1.84, "O1": -1.25, "O2": -1.13, "O3": -1.16, "O4": -1.16}, "mean_basin_volumes_Å3": {"Mn": 7.5, "In": 11.9, "O": 11.8}}, "ground_state": {"method": "r²SCAN+U", "program": "our DFT code", "energy_above_hull_meV_per_atom": 6, "magnetic_order": "antiferromagnetic"}, "run_times": {"this_property": ["Our DFT code, r²SCAN+U single point with Bader charges (32 atoms, 120 k-points, spin-polarised): 74 s on 16 vCPUs (AMD EPYC)."]}}